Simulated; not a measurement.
{"formula": "AgRhAsO6", "space_group": "P-31c", "property": "magnetocrystalline anisotropy and orbital moments", "method": {"name": "r²SCAN with spin–orbit coupling, by second variation with a local stand-in for r²SCAN's exchange–correlation kernel in the spins' response", "program": "dft", "known_error": "On 20 ferromagnetic metals in our tests, given their measured structures and orders, it had the measured easy direction for 15 and the anisotropy constant within a factor of two for 10, but another order can reverse its sign."}, "notes": ["These values belong to the calculated collinear order, which may well not be the real one, and another order would have others.", "The finest k-mesh has 2,048 points, with 117 empty bands and a smearing of 0.1 eV.", "The remaining notes are on the crystal's structure and ground state.", "Without a U, r²SCAN can turn an insulating oxide or halide with moments into a metal.", "r²SCAN can give a metal moments that are too large, or that the real one lacks, and can choose the wrong order."], "caution": "The crystal's structure or ground state is in some doubt; see the notes after the results.", "structure": {"cell": {"a": 5.011, "c": 9.255}, "sites": [["Ag", "2b", 0, 0, 0], ["Rh", "2c", "1/3", "2/3", 0.25], ["As", "2d", "2/3", "1/3", 0.25], ["O", "12i", 0.0151, 0.3782, 0.6382]], "relaxed_in": "r²SCAN", "starting_structure": "a calculated one from the Alexandria database"}, "values": {"anisotropy_constant_MJ_per_m3": null}, "ground_state": {"method": "r²SCAN", "program": "dft", "energy_above_hull_meV_per_atom": 103, "magnetic_order": "ferrimagnetic"}, "notes_on_the_results": {"notes": ["None of the figures below is given as a value, since it is an oxide or a halide that comes out as a metal, which is often false and then spoils the anisotropy.", "Spin–orbit coupling is added to the collinear state by second variation. In r²SCAN the spin moments within atomic spheres are Ag 0.32; Rh 0.70 and −0.42; O 0.18 and −0.03 μB. The net spin moment gives μ₀M = 0.11 T. The magnetic atoms are taken to be those of Rh.", "The spins come out lying in the plane at right angles to c. Along c they cost 0.86 meV per magnetic atom more, so K = −1.37 MJ/m³, to within about 0.15 from the k-points and their smearing.", "Orbital moments within atomic spheres, in second variation, with the spins along c and then along [1 −1 0], and positive where parallel to the atom's spin: Ag 0.052 and 0.059; Rh 0.016 and 0.067; O 0.003 and 0.003 μB.", "In the calculated order, spins are parallel out to 5.01 Å, and opposed in all of the Rh–Rh pairs at 5.46 Å and in all at 7.41 Å. The real crystal's pattern can be another.", "The remaining notes are on the crystal's structure and ground state.", "In its magnetic order, a distortion shifts atoms by up to 0.02 Å, which is averaged out in the structure that is given.", "The ground state leaves out spin–orbit coupling, which is strong on Rh, and can change or remove the moments, and with them the order and any gap."]}, "run_times": {"this_property": ["r²SCAN single point with force-theorem magnetic anisotropy, 2 runs (18 atoms, 256 k-points, spin-polarised): 88 s and 5.0 min (2,048-point k-mesh for the non-self-consistent bands) on 16 vCPUs.", "pymatgen, Ewald sums of magnetic dipoles: 1 s on 4 vCPUs (AMD EPYC).", "Together these used 1.7 vCPU-hours."]}}